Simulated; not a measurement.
{"formula": "Sn(SCN)F", "space_group": "Pnma", "property": "Mössbauer parameters", "of": {"nucleus": "119Sn"}, "method": {"name": "r²SCAN+rVV10", "program": "dft", "known_error": "In our tests its isomer shifts missed 27 measured ones by 0.12 mm/s on average, and its splittings were typically a quarter off, and too large for tin(II)."}, "notes": ["The parameters are for atoms at rest. Velocities are for the γ ray of 23.87 keV. The splitting has the sign of eQVzz, for the excited level's tabulated quadrupole moment Q of −132 mb (Stone, IAEA, INDC(NDS)-0833, 2021).", "The isomer shift is against CaSnO₃ or SnO₂, from the density at the nucleus by a straight line that is fitted to the measured shifts of 27 sites. How well it ranks similar crystals hasn't been tested.", "Spin–orbit coupling is left out, which can move the gradients at and beside Sn. In our tests it moved some heavy elements' by next to nothing, and Bi's in Bi₂Se₃ by over half.", "The remaining notes are on the crystal's structure and ground state.", "The gap in r²SCAN+rVV10 is typically 20 to 30% too narrow, by our tests."], "structure": {"cell": {"a": 7.601, "b": 4.292, "c": 11.903}, "sites": [["Sn", "4c", 0.1329, 0.25, 0.1013], ["C", "4c", 0.4314, 0.25, 0.8929], ["N", "4c", 0.3145, 0.25, 0.9575], ["S", "4c", 0.0862, 0.25, 0.7002], ["F", "4c", 0.4215, 0.25, 0.5272]], "relaxed_in": "r²SCAN+rVV10", "starting_structure": "a calculated one from the Materials Project"}, "values": {"sites": {"Sn": {"isomer_shift_mm_per_s": 3.7, "quadrupole_splitting_mm_per_s": 1.67, "Vzz_1e21_V_per_m2": -20.0, "asymmetry": 0.25, "Vzz_axis": "at 26° to its shortest bond (to N)"}}}, "ground_state": {"method": "r²SCAN+rVV10", "program": "dft", "energy_above_hull_meV_per_atom": 246, "magnetic_order": "none"}, "notes_on_the_results": {"notes": ["By Löwdin's projections, Sn's valence shell holds 1.81 s and 1.26 p electrons, of which the p orbital along the axis of Vzz holds 0.57 electrons, and the two across it 0.35 each on average. These counts move charge from anions to cations, so they compare only between sites with like neighbours, and to about 0.03 electron. In our tests such counts followed large changes of a gradient, but not always those of about 10%. In a few test crystals an s electron was worth about +3.6 mm/s of shift, and a p electron −0.4."]}, "run_times": {"this_property": ["r²SCAN+rVV10 single point with electric field gradients (20 atoms, 120 k-points): 10 s on 16 vCPUs (AMD EPYC).", "r²SCAN+rVV10 single point (20 atoms, 120 k-points): 12 s on 16 vCPUs (AMD EPYC).", "Together these used 5.9 vCPU-minutes."]}}